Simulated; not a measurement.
{"formula": "TeO2", "space_group": "Pmc2_1", "property": "infrared spectrum", "method": {"name": "r²SCAN+rVV10, from the harmonic vibrations at Γ and the Born charges, with the response to a field in r²SCAN", "program": "dft", "known_error": "In our tests of r²SCAN on 200 measured infrared and Raman lines of 41 crystals, half of the frequencies were within 1.6% and nine in ten within 7%, soft ones worst, but no intensity was compared with a measurement."}, "notes": ["By symmetry, the optical modes are 7A2, seen in Raman spectra alone; and 10A1 + 6B1 + 10B2, seen in both Raman and infrared spectra.", "Only a few kinds of bond are examined in naming a mode's motion, so it may also stretch others.", "The lines are at their harmonic, transverse frequencies, and a negative one is imaginary. Stability away from Γ wasn't calculated. Intensities are areas, averaged over directions and for a mole of the formula as it's written. A relative one has the largest as 100, and is null where symmetry forbids the line. Brackets give the direction of the field that is absorbed. Only the main shares of the kinetic energy are given.", "The values leave out spin–orbit coupling.", "The remaining notes are on the crystal's structure and ground state.", "The gap in r²SCAN+rVV10 is typically 20 to 30% too narrow, by our tests."], "caution": "Some of these results are doubtful; see the notes after them.", "structure": {"cell": {"a": 5.342, "b": 4.349, "c": 7.773}, "sites": [["Te", "2a", 0, 0.1172, 0], ["Te", "2b", 0.5, 0.2818, 0.3622], ["O", "2a", 0, 0.2174, 0.2323], ["O", "2b", 0.5, 0.3068, 0.921], ["O", "4c", 0.2494, 0.2017, 0.5375]], "relaxed_in": "r²SCAN+rVV10", "starting_structure": "a calculated one from the Alexandria database"}, "values": {"infrared_active_lines": 26, "strongest_line_cm-1": null, "as_calculated_for_the_unstable_structure": {"strongest_line_cm-1": 608, "its_intensity_km_per_mol": 568, "total_intensity_km_per_mol": 2823, "highest_polar_longitudinal_frequency_cm-1": 794, "lines": [{"frequency_cm-1": -45, "symmetry": "A2", "relative_intensity": null, "raman_active": true, "kinetic_energy": "Te 71%, O 29%"}, {"frequency_cm-1": 39, "symmetry": "A1 (∥ c)", "relative_intensity": 0, "raman_active": true, "kinetic_energy": "Te 81%, O 19%"}, {"frequency_cm-1": 105, "symmetry": "B2 (∥ b)", "relative_intensity": 0, "raman_active": true, "kinetic_energy": "Te 76%, O 24%"}, {"frequency_cm-1": 121, "symmetry": "A1 (∥ c)", "relative_intensity": 2, "raman_active": true, "kinetic_energy": "Te 73%, O 27%"}, {"frequency_cm-1": 123, "symmetry": "B1 (∥ a)", "relative_intensity": 0, "raman_active": true, "kinetic_energy": "O 60%, Te 40%"}, {"frequency_cm-1": 139, "symmetry": "A2", "relative_intensity": null, "raman_active": true, "kinetic_energy": "O 63%, Te 37%"}, {"frequency_cm-1": 148, "symmetry": "B2 (∥ b)", "relative_intensity": 0, "raman_active": true, "kinetic_energy": "Te 86%"}, {"frequency_cm-1": 163, "symmetry": "A2", "relative_intensity": null, "raman_active": true, "kinetic_energy": "O 73%, Te 27%"}, {"frequency_cm-1": 171, "symmetry": "B2 (∥ b)", "relative_intensity": 0, "raman_active": true, "kinetic_energy": "Te 88%"}, {"frequency_cm-1": 172, "symmetry": "A1 (∥ c)", "relative_intensity": 0, "raman_active": true, "kinetic_energy": "Te 93%"}, {"frequency_cm-1": 188, "symmetry": "B1 (∥ a)", "relative_intensity": 57, "raman_active": true, "kinetic_energy": "O 85%, Te 15%"}, {"frequency_cm-1": 199, "symmetry": "A2", "relative_intensity": null, "raman_active": true, "kinetic_energy": "O 60%, Te 40%"}, {"frequency_cm-1": 211, "symmetry": "B1 (∥ a)", "relative_intensity": 9, "raman_active": true, "kinetic_energy": "O 60%, Te 40%"}, {"frequency_cm-1": 224, "symmetry": "A1 (∥ c)", "relative_intensity": 9, "raman_active": true, "kinetic_energy": "O 90%"}, {"frequency_cm-1": 233, "symmetry": "B1 (∥ a)", "relative_intensity": 22, "raman_active": true, "kinetic_energy": "O 93%"}, {"frequency_cm-1": 254, "symmetry": "B2 (∥ b)", "relative_intensity": 0, "raman_active": true, "kinetic_energy": "O 90%"}, {"frequency_cm-1": 258, "symmetry": "A1 (∥ c)", "relative_intensity": 12, "raman_active": true, "kinetic_energy": "O 82%, Te 18%"}, {"frequency_cm-1": 272, "symmetry": "A2", "relative_intensity": null, "raman_active": true, "kinetic_energy": "O 92%"}, {"frequency_cm-1": 313, "symmetry": "B2 (∥ b)", "relative_intensity": 37, "raman_active": true, "kinetic_energy": "O 82%, Te 18%"}, {"frequency_cm-1": 315, "symmetry": "A1 (∥ c)", "relative_intensity": 10, "raman_active": true, "kinetic_energy": "O 90%"}, {"frequency_cm-1": 333, "symmetry": "B2 (∥ b)", "relative_intensity": 2, "raman_active": true, "kinetic_energy": "O 96%"}, {"frequency_cm-1": 501, "symmetry": "A2", "relative_intensity": null, "raman_active": true, "kinetic_energy": "O 88%", "motion": "stretches Te–O"}, {"frequency_cm-1": 508, "symmetry": "B1 (∥ a)", "relative_intensity": 0, "raman_active": true, "kinetic_energy": "O 87%", "motion": "stretches Te–O"}, {"frequency_cm-1": 523, "symmetry": "A1 (∥ c)", "relative_intensity": 33, "raman_active": true, "kinetic_energy": "O 83%, Te 17%", "motion": "stretches Te–O"}, {"frequency_cm-1": 544, "symmetry": "B2 (∥ b)", "relative_intensity": 28, "raman_active": true, "kinetic_energy": "O 84%, Te 16%", "motion": "stretches Te–O"}, {"frequency_cm-1": 606, "symmetry": "A2", "relative_intensity": null, "raman_active": true, "kinetic_energy": "O 96%", "motion": "stretches Te–O"}, {"frequency_cm-1": 608, "symmetry": "B1 (∥ a)", "relative_intensity": 100, "raman_active": true, "kinetic_energy": "O 96%", "motion": "stretches Te–O"}, {"frequency_cm-1": 650, "symmetry": "A1 (∥ c)", "relative_intensity": 59, "raman_active": true, "kinetic_energy": "O 94%", "motion": "stretches Te–O"}, {"frequency_cm-1": 671, "symmetry": "B2 (∥ b)", "relative_intensity": 100, "raman_active": true, "kinetic_energy": "O 93%", "motion": "stretches Te–O"}, {"frequency_cm-1": 690, "symmetry": "A1 (∥ c)", "relative_intensity": 14, "raman_active": true, "kinetic_energy": "O 93%", "motion": "stretches Te–O"}, {"frequency_cm-1": 759, "symmetry": "B2 (∥ b)", "relative_intensity": 0, "raman_active": true, "kinetic_energy": "O 92%", "motion": "stretches Te–O"}, {"frequency_cm-1": 774, "symmetry": "A1 (∥ c)", "relative_intensity": 0, "raman_active": true, "kinetic_energy": "O 95%", "motion": "stretches Te–O"}, {"frequency_cm-1": 790, "symmetry": "B2 (∥ b)", "relative_intensity": 0, "raman_active": true, "kinetic_energy": "O 93%", "motion": "stretches Te–O"}]}}, "ground_state": {"method": "r²SCAN+rVV10", "program": "dft", "energy_above_hull_meV_per_atom": 41, "magnetic_order": "none"}, "notes_on_the_results": {"notes": ["The second strongest line, at 671 cm⁻¹, is 100% as strong as the strongest, so a small error could make them change places. No line or strength counts as a value, since the structure is unstable.", "The Born charges, as means over directions and each element's atoms, are 4.44 for Te and −2.22 for O. A line's dipole needn't follow from the mean Born charges, since their principal values run from 3.13 to 5.31 for Te and from −3.93 to −1.00 for O.", "An imaginary frequency means that in r²SCAN+rVV10 the crystal would distort along that vibration. Moving the atoms along the vibration at 45i cm⁻¹ would lower the space group to P2_1.", "The remaining notes are on the crystal's structure and ground state.", "The crystal lies 41 meV per atom above another structure of this formula, a measured one (COD 1530871) in space group P4_32_12, whose strongest bonds, judged by their lengths, form a three-dimensional network."]}, "run_times": {"this_property": ["r²SCAN+rVV10 finite-difference Γ-point phonons with their ground state (12 atoms, 48 k-points): 53 s on 16 vCPUs (AMD EPYC).", "r²SCAN DFPT permittivity and Born charges with their ground state (12 atoms, 48 k-points, further k-points of its own for the field's response): 22 s on 16 vCPUs (AMD EPYC).", "Together these used 20 vCPU-minutes."]}}